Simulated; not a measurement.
{"formula": "ZnP2O6", "space_group": "C2/c", "property": "point defect", "of": {"defect": "Zn vacancy"}, "method": {"name": "r²SCAN supercell at one k-point, searched from several starting structures in PBEsol, corrected for its size, and set against HSE06's band edges", "program": "VASP 6.6.1, with our DFT code for the band edges and the permittivity, and pydefect 0.10.1 for the correction", "known_error": "This sort of defect wasn't checked systematically, but donors' levels deeper than 0.1 eV were 0.4 eV from measured ones on average, and anion vacancies' 0.6 eV, and localised holes were up to 0.8 eV too deep; formation energies were 0.5 eV off for Schottky and Frenkel pairs, nearly all in halides, and a like calculation of neutral oxygen vacancies was 0.8 eV off."}, "notes": ["Charges from +4 to −2 were calculated, in a supercell of 72 atoms whose images lie 9.8 Å apart. There, at one mean-value k-point, away from Γ, VASP relaxed 47 defect structures with PBEsol, and then, with r²SCAN, the best at each charge that the defect held. A relaxation stops, often at its first step in the second functional, once it is predicted to gain under 4 meV more in the first or 8 meV in the second, and that gain is counted. One that runs out of steps may have up to 50 meV left. The size correction (after Kumagai and Oba) uses a static permittivity of 5.6 to 7.5 by axis.", "The remaining notes are on the crystal's structure and ground state.", "The gap in r²SCAN is typically 20 to 30% too narrow, by our tests."], "caution": "Some of these results are doubtful; see the notes after them.", "structure": {"cell": {"a": 9.752, "b": 8.874, "c": 4.982, "beta": 108.44}, "sites": [["Zn", "4e", 0, 0.117, 0.25], ["P", "8f", 0.2132, 0.4101, 0.241], ["O", "8f", 0.125, 0.0734, 0.6578], ["O", "8f", 0.148, 0.494, 0.4584], ["O", "8f", 0.1495, 0.2571, 0.191]], "relaxed_in": "r²SCAN", "starting_structure": "a measured one from the Crystallography Open Database"}, "values": {"host_band_gap_eV": 7.08, "stable_charges": null, "transition_levels": [{"charges": "0/-1", "above_valence_band_eV": null, "below_conduction_band_eV": null}, {"charges": "-1/-2", "above_valence_band_eV": 2.57, "below_conduction_band_eV": 4.51, "kind": "hole localised at the defect"}], "formation_energy_with_fermi_level_at_valence_band_top_eV": {"+2": 2.01, "0": null, "-1": 5.16, "-2": 7.73}, "formation_energy_with_fermi_level_in_mid_gap_eV": 0.65, "growth_for_these_energies": {"favours_the_defect": "most", "chemical_potentials_from_elements_at_0_K_eV": {"Zn": -3.95}, "in_equilibrium_with": ["O₂ gas at 1000 K and 1 bar", "solid ZnP₄O₁₁ from the Materials Project"]}, "opposite_growth": {"chemical_potentials_from_elements_at_0_K_eV": {"Zn": -0.93}, "in_equilibrium_with": ["solid Zn₂P₂O₇ from the Materials Project", "solid ZnP₂ from the Materials Project"], "adds_to_formation_energy_eV": 3.02}, "unpaired_electrons": {"-1": 1, "-2": 0}, "capture_of_a_carrier": {"charge_before": -1, "captures": "electron", "zero_phonon_line_eV": 4.51, "relaxation_energy_eV": 1.52, "mean_phonon_energy_meV": 106, "huang_rhys_factor": 14.4, "classical_barrier_to_nonradiative_capture_eV": 1.46, "emission_peak_if_radiative_eV": 2.98, "emission_width_at_300_K_eV": 0.96}}, "ground_state": {"method": "r²SCAN", "program": "our DFT code", "energy_above_hull_meV_per_atom": 0, "magnetic_order": "none"}, "notes_on_the_results": {"notes": ["Aligned by the mean electrostatic potential, HSE06's valence-band top lies 0.98 eV below r²SCAN's, and its conduction-band bottom 0.42 eV above r²SCAN's, whose gap is 5.68 eV with the supercell's settings. Unless it is said below, a deep level stays put while those edges move, so its depth changes by that edge's shift.", "The level (0/−1) isn't given: a further hole may well be held like the one before it, but this method can't show how deeply. At the level (−1/−2) the hole is localised on a single O (one with 1 P neighbour). Its energy is taken from the orbital that it empties, in the distorted cell with that orbital filled, since r²SCAN would spread it out, and moves with the valence-band top from r²SCAN to HSE06.", "At a charge of −2, its 6 nearest O (at first 2.01 to 2.22 Å away) move about 0.1 Å outwards. At a charge of +2, one O atom nearby moves 4.0 Å, into the empty site, and then has 2 O at 1.46 Å. At a charge of −1 the defect has the localised hole. 83% of its orbital is on one O. The O's bond to P, of 1.45 Å, lengthens by 0.11 Å.", "At a charge of −1 the defect can capture an electron from the conduction-band bottom, which frees 4.51 eV. The atoms then move, by 2.1 amu^½ Å in mass-weighted distance, and give 1.52 eV to phonons, so the emission peaks at 2.98 eV. Of that relaxation, 0.45 eV is the correction for the cell's size, mostly for the ions' polarisation beyond it. The motion and its forces are only those within the cell. By the forces that set off that motion, the phonons' mean energy is 106 meV, and so the Huang–Rhys factor is 14. That makes the band 0.94 eV wide at half its height in the cold, and 0.96 eV at 300 K. The two states' parabolas cross 1.5 eV up, which is the classical barrier to capture without light. Any error in HSE06's gap passes into these energies. Stiff modes rule the phonons' mean energy, so the Huang–Rhys factor is a lower bound. The electron is taken from its band's edge, though by this method it first traps itself in this crystal, by 0.66 eV, which would lower the zero-phonon line by as much. In our tests in GaN, this method's emission peaks were 0.15 to 0.9 eV too low.", "At a charge of 0 at least one starting structure didn't settle, or rearranged the whole cell, and is left out. At a charge of 0 or above, the vacancy's holes can bond the anions around it in many ways. So further starting structures brought those anions together, or moved one towards the empty site. The most promising new structures, if any, were also relaxed in r²SCAN, and count where it finds them clearly lower. A still lower one isn't ruled out.", "These further numbers aren't settled. States at a charge of +3 and 0 aren't counted, since this method can't put a further, loosely held hole on the same footing as the trapped first one. If they are counted, then by r²SCAN's own states, at +4, +3, +2, +1, 0, −1 and −2, without the trapped one, (+3/+2) lies 0.20 eV above the valence-band top, (+2/0) lies 1.21 eV above the valence-band top and (0/−1) lies 1.41 eV above the valence-band top.", "By this method a hole also traps itself in the perfect crystal, by 0.80 eV, so no more than the rest of its depth binds it to the defect. Whether a charge more positive than 0 is stable isn't known, since that turns on an energy that this method can't give.", "These numbers aren't settled, and are only for information. The charges that came out stable are +2, −1 and −2. With the Fermi level at the valence-band top, the formation energy came out at 3.79 eV at a charge of +1 and 4.91 eV or less at 0. A bound isn't a run's energy, but that of the next charge with a weakly bound carrier added. Counted from the valence-band top, the runs put the level (+2/−1) at 1.05 eV.", "O₂ is taken as no richer than at 1000 K and 1 bar, and all else is at 0 K. With the Fermi level less than 3.21 eV below the conduction-band bottom its energy is below zero, so it would form until it had pushed the Fermi level back.", "Only the nearest neighbours are listed, so longer bonds may be left out. HSE06 often makes so wide a gap too narrow, by a few tenths of an eV or, in the widest, by over 2 eV, so levels may lie further from one edge or both than is given, and one just inside the true gap may be missed. The edges' error also passes into the formation energies of charged states, and of those with a shallow or localised carrier."]}, "run_times": {"this_property": ["Our DFT code, r²SCAN single point (18 atoms, 48 k-points): 9 s on 4 vCPUs (AMD EPYC).", "Our DFT code, HSE06 single point with band energies (18 atoms, 30 k-points, bands at 3 k-points): 57 s on 16 vCPUs (AMD EPYC).", "Our DFT code, r²SCAN single point with band energies (18 atoms, 90 k-points, bands at 4 k-points): 16 s on 4 vCPUs (AMD EPYC).", "Our DFT code, r²SCAN DFPT Γ-point phonons, permittivity and Born charges with their ground state (18 atoms, 48 k-points, further k-points of its own for the field's response): 29 s on 16 vCPUs (AMD EPYC).", "pydefect, finite-size charge corrections, 49 runs: 2 to 4 s each on 4 vCPUs, summing to 2.2 min.", "Its runs, timed or not, include those on the perfect crystal, and any on an element, but not those behind its hull of competing phases."]}}